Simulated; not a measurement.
{"formula": "BaAuF6", "space_group": "P-1", "property": "a calculation that gave no result", "of": {"calculation": "magnetocrystalline anisotropy", "settings": {"functional": "r2SCAN", "self-consistent": false}}, "method": {"name": "magnetocrystalline anisotropy, for the crystal as relaxed in r²SCAN", "program": "dft"}, "notes": ["The remaining notes are on the crystal's structure and ground state.", "r²SCAN can choose the wrong magnetic order, or give one to a crystal that really has none."], "caution": "The crystal's structure or ground state is in some doubt; see the notes after the results.", "structure": {"cell": {"a": 4.681, "b": 5.037, "c": 5.121, "alpha": 95.88, "beta": 98.38, "gamma": 98.03}, "sites": [["Ba", "1a", 0, 0, 0], ["Au", "1h", 0.5, 0.5, 0.5], ["F", "2i", 0.1543, 0.56, 0.2688], ["F", "2i", 0.269, 0.1654, 0.5564], ["F", "2i", 0.4367, 0.7462, 0.851]], "relaxed_in": "r²SCAN", "starting_structure": "a calculated one from the Alexandria database"}, "ground_state": {"method": "r²SCAN", "program": "dft", "energy_above_hull_meV_per_atom": 22, "magnetic_order": "antiferromagnetic"}, "notes_on_the_results": {"notes": ["The anisotropy is not settled, since second variation couldn't be solved, and self-consistent runs alone aren't made for an order of so low a symmetry. The finest k-mesh has 50 points, with a smearing of 0.05 eV.", "The remaining notes are on the crystal's structure and ground state.", "The crystal's relaxation began in space group R-3 with 8 atoms in the primitive cell, and didn't keep that symmetry.", "Without a U, the gap in r²SCAN of a compound with moments on an open d shell can be several times too narrow."]}, "run_times": {"this_calculation": ["r²SCAN single point with force-theorem magnetic anisotropy, stopped by an error (16 atoms, 50 k-points, spin-polarised): 25 s on 16 vCPUs (AMD EPYC).", "r²SCAN single point (16 atoms, 50 k-points, spin-polarised): 29 s on 16 vCPUs (Intel Xeon).", "pymatgen, Ewald sums of magnetic dipoles: 1 s on 4 vCPUs (AMD EPYC).", "Together these used 14 vCPU-minutes."]}}